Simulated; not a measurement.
{"formula": "Si3N4", "space_group": "P6_3/m", "property": "point defect", "of": {"defect": "P on Si's site"}, "method": {"name": "HSE06 supercell at one k-point, with the atoms relaxed from where r²SCAN left them after a search in PBEsol, and corrected for its size, with r²SCAN's changes of energy in a larger supercell of 168 atoms", "program": "VASP 6.6.1, with our DFT code for the band gap and the permittivities, and pydefect 0.10.1 for the correction", "known_error": "Twenty donors' levels were 0.13 eV from measured ones on average, but the eight deeper than 0.1 eV were 0.3 off and the worst 1.2; those tests had no larger supercell and no relaxation in the hybrid."}, "notes": ["Only the nearest neighbours are listed, so longer bonds may be left out.", "The remaining notes are on the crystal's structure and ground state.", "The gap in r²SCAN is typically 20 to 30% too narrow, by our tests."], "caution": "Some of these results are doubtful; see the notes after them.", "values": {"host_band_gap_eV": 5.77, "stable_charges": [1, -1, -3], "transition_levels": [{"charges": "+1/-1", "above_valence_band_eV": 4.06, "below_conduction_band_eV": 1.71}, {"charges": "-1/-3", "above_valence_band_eV": 5.02, "below_conduction_band_eV": 0.74}]}, "structure": {"cell": {"a": 7.606, "c": 2.906}, "sites": [["Si", "6h", 0.1755, 0.4061, 0.25], ["N", "2c", "1/3", "2/3", 0.25], ["N", "6h", 0.3303, 0.2991, 0.25]], "relaxed_in": "r²SCAN", "starting_structure": "a measured one from the Crystallography Open Database"}, "ground_state": {"method": "r²SCAN", "program": "our DFT code", "energy_above_hull_meV_per_atom": 0, "magnetic_order": "none"}, "notes_on_the_results": {"notes": ["Charges from +1 to −3 were calculated, in a supercell of 84 atoms whose images lie 9.6 Å apart. There, at one mean-value k-point, away from Γ, VASP relaxed 22 defect structures with PBEsol, and then, with r²SCAN, the best at each charge that the defect held. A relaxation stops, often at its first step in the second functional, once it is predicted to gain under 4 meV more in the first or 8 meV in the second, and that gain is counted. One that runs out of steps may have up to 50 meV left. The size correction (after Kumagai and Oba) uses a static permittivity of 7.7.", "VASP then relaxed the perfect cell and five of the defect's structures in HSE06, on the same lattice. The perfect cell's atoms hardly moved. The valence-band top is the perfect cell's highest level, moved by r²SCAN's step from its k-point to the true top, and the gap of 5.8 eV is HSE06's by our DFT code.", "With r²SCAN, VASP also relaxed the states that are stable or nearly so in a larger supercell, of 168 atoms whose images lie 13.2 Å apart, and corrected them likewise. That changed their energies by 0.00 eV at +1, +0.01 eV at 0, +0.03 eV at −1, +0.02 eV at −2 and −0.05 eV at −3. HSE06 wasn't run in that cell, and its energies at those charges are given the same changes.", "As the Fermi level rises through the gap, the defect's charge goes from +1 to −1, then −3. (+1/−1) lies 4.06 eV above the valence-band top and 1.71 eV below the conduction-band bottom. It takes more than one electron at once (negative U), and there the charge 0 lies 0.73 eV higher. (−1/−3) lies 5.02 eV above the valence-band top and 0.74 eV below the conduction-band bottom. It takes more than one electron at once (negative U), and there the charge −2 lies 0.29 eV higher.", "Counting from the valence-band top, the study from r²SCAN's energies, in the same gap, has (+1/−1) at 4.05 eV; (−1/−3) at 5.03 eV.", "At a charge of +1, it has 4 N at 1.66 Å, where Si had 4 N at 1.73 Å. At a charge of −1, it has 3 N at 1.71 to 1.76 Å, where Si had 4 N at 1.73 Å, and lies 1.4 Å off the site. At a charge of −3, it has 2 N at 1.78 Å, where Si had 4 N at 1.73 Å, and lies 1.8 Å off the site.", "The defect's own relaxation in HSE06 gained 0.00 eV at +1, 0.00 eV at 0, 0.01 eV at −1, 0.01 eV at −2 and 0.01 eV at −3.", "The following capture's numbers are only for information, and aren't settled, since one of its two states isn't counted as stable. At a charge of −3 the defect can capture a hole from the valence-band top, which frees 4.73 eV. The atoms then move, by 5.4 amu^½ Å in mass-weighted distance, and give 1.31 eV to phonons, so the emission peaks at 3.42 eV. Of that relaxation, 0.22 eV is the correction for the cell's size, mostly for the ions' polarisation beyond it. The motion and its forces are only those within the cell. By the forces that set off that motion, the phonons' mean energy is 74 meV, and so the Huang–Rhys factor is 18. That makes the band 0.73 eV wide at half its height in the cold, and 0.78 eV at 300 K. The two states' parabolas cross 2.2 eV up, which is the classical barrier to capture without light. Any error in HSE06's gap passes into these energies. This capture is at the level (−2/−3), 4.73 eV above the valence-band top and 1.04 eV below the conduction-band bottom. That isn't among the levels above, since the state at a charge of −2 misses being stable by 0.29 eV where it comes nearest. In that state, with one unpaired electron and 62% of the atoms' spin on one P, it has 2 N at 1.73 to 1.75 Å, where Si had 4 N at 1.73 Å, and lies 1.7 Å off the site.", "HSE06 often makes so wide a gap too narrow, by a few tenths of an eV or, in the widest, by over 2 eV, so levels may lie further from one edge or both than is given, and one just inside the true gap may be missed."]}, "run_times": {"this_property": ["Our DFT code, r²SCAN single point (14 atoms, 72 k-points): 5 s on 4 vCPUs (AMD EPYC).", "Our DFT code, HSE06 single point with band energies (14 atoms, 63 k-points, bands at 6 k-points): 34 s on 16 vCPUs (AMD EPYC).", "Our DFT code, r²SCAN single point with band energies (14 atoms, 160 k-points, bands at 4 k-points): 6 s on 4 vCPUs (AMD EPYC).", "Our DFT code, r²SCAN DFPT Γ-point phonons, permittivity and Born charges with their ground state (14 atoms, 72 k-points, 72-point k-mesh for the density and further k-points of its own for the field's response): 18 s on 16 vCPUs (AMD EPYC).", "pydefect, finite-size charge corrections, 33 runs: 2 to 4 s each on 4 vCPUs, summing to 88 s.", "Its runs, timed or not, include those on the perfect crystal, and the semilocal search for the defect's structures."]}}